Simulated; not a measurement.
{"formula": "KLaZnS3", "space_group": "Pnma", "property": "refractive index and optical absorption", "method": {"name": "r²SCAN by independent particles, moved to HSE06's gap, without excitons, local fields, phonons or spin–orbit coupling", "program": "dft", "known_error": "In our tests on 54 crystals with direct gaps over 1.2 eV, it missed the refractive index measured below the gap by 3% on average, while Abbe numbers were about a quarter too high, and absorption near the edge was often only half the measured."}, "notes": ["r²SCAN misplaces the f levels of La, so the transitions from or to them are unreliable.", "The onsets share the error of HSE06's gap. In our tests on 150 semiconductors to which it gave 1 to 4 eV, HSE06 missed the measured gap by 0.3 eV on average, and was up to about 1 eV too narrow in ionic ones.", "The remaining notes are on the crystal's structure and ground state.", "The gap in r²SCAN is typically 20 to 30% too narrow, by our tests."], "values": {"refractive_index_at_long_wavelengths": 2.26, "electronic_permittivity": 5.11, "refractive_index_at_589_nm": 2.37, "refractive_index_at_589_nm_by_polarisation": {"along a": 2.38, "along b": 2.39, "along c": 2.34}, "birefringence_at_long_wavelengths": 0.045, "birefringence_at_589_nm": 0.047, "abbe_number": 15, "onset_of_direct_absorption_at_1_per_μm_eV": 3.48, "onset_above_band_gap_eV": 0.13, "onset_of_direct_absorption_at_10_per_μm_eV": 3.81, "direct_absorption_at_589_nm_per_μm": 0, "efficiency_of_an_ideal_solar_cell_0.5_μm_thick_by_direct_absorption_percent": 1.3}, "structure": {"cell": {"a": 11.416, "b": 4.207, "c": 12.152}, "sites": [["K", "4c", 0.1655, 0.25, 0.0076], ["La", "4c", 0.0199, 0.25, 0.6733], ["Zn", "4c", 0.2465, 0.25, 0.2955], ["S", "4c", 0.1127, 0.25, 0.4403], ["S", "4c", 0.2855, 0.25, 0.7026], ["S", "4c", 0.4435, 0.25, 0.333]], "relaxed_in": "r²SCAN", "starting_structure": "a calculated one from the Open Quantum Materials Database"}, "ground_state": {"method": "r²SCAN", "program": "dft", "energy_above_hull_meV_per_atom": 16, "magnetic_order": "none"}, "notes_on_the_results": {"notes": ["Every transition is moved up by 0.59 eV, which makes the least direct gap 3.35 eV, as in HSE06. That is also its band gap.", "The transition across r²SCAN's least direct gap, at Γ, is forbidden or nearly so: its Kane energy 2|p|²/m is under 0.01 eV. The first transition at that point whose mean Kane energy is 1 eV or more lies 0.30 eV higher.", "Some polarisation reaches 1 per μm at 3.41 eV, and at 3.74 eV all of them do, a spread of 0.34 eV. By axis, it is first reached at 3.41 eV along a, 3.74 eV along b and 3.63 eV along c.", "Up to 10 eV, the mean ε₂, smoothed by 0.1 eV, has peaks of 6.6 at 4.7 eV and 7.9 at 6.8 eV."]}, "run_times": {"this_property": ["HSE06 single point with band energies (24 atoms, 24 k-points, bands at 4 k-points): 37 s on 32 vCPUs (Intel Xeon).", "r²SCAN single point with independent-particle optics (24 atoms, 32 k-points, 255 bands, k·p interpolation between the k-points): 7.0 min on 4 vCPUs (Intel Xeon).", "r²SCAN single point with independent-particle optics (24 atoms, 32 k-points, 1 k-point for the optics, 96 empty bands): 2.3 min on 4 vCPUs (Intel Xeon).", "Together these used 57 vCPU-minutes."]}}